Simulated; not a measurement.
{"formula": "TlNpWO6", "space_group": "C2/m", "property": "relaxed structure and formation energy", "method": {"name": "r²SCAN", "program": "dft", "known_error": "On compounds of Pa to Cm in our tests, with or without rVV10, it missed over 50 measured formation enthalpies by 0.07 to 0.08 eV per atom and 147 volumes by 2.2% on average."}, "notes": ["A learned potential took the relaxation's first steps, and DFT finished it. No distortion of lower symmetry was looked for, except any that an order of spins or orbitals brings, so the crystal may be unstable against one.", "The values with spin–orbit coupling rest on a further run, with no atom moved and the spins started along c. All the others leave it out. With Pa to Cm we haven't tested the coupling's effect on the formation energy against measurement, and it can differ much between functionals and between programs.", "The hull is built from a list of measured and predicted phases of these elements, in the same method. Most of those were relaxed by a learned potential and then loosely by DFT, which in a few left the potential's cell as it was.", "In our tests the cohesive energies of 22 transition metals missed by 0.4 eV per atom on average, and a compound carries its elements' errors in proportion.", "In our tests the cohesive energies of Th to Cm missed by up to 1 eV per atom.", "Without spin–orbit coupling, which lowers free atoms of Tl, Pb, Bi and Po, the cohesive energy is too high.", "A label such as Np1 counts that element's sites, in the structure's order.", "The formation energy is relative to hcp Tl, α-Np, bcc W and O₂ molecules.", "Our list of phases has no other structure of this formula, so none was compared.", "A partly filled 5f shell has several states in r²SCAN, and a calculation can end in one that is up to 0.1 eV per atom above the lowest, with another gap and another ranking of the magnetic orders. An order of the 5f electrons can distort a crystal far more here than it really does: in our tests it strained a cubic one by 3.5%.", "The moments on neptunium are the spins alone, without the orbital moment, which opposes the spin and is usually as large or larger. The real moments on neptunium, and their order, may be quite different, or they may vanish.", "Neptunium has no stable isotope, so this crystal is radioactive.", "Its two gaps alone don't show whether spin–orbit coupling has inverted the bands.", "With spin–orbit coupling a gap in r²SCAN is usually too narrow, unless the bands are inverted, so it needn't be nearer the real one than the gap without.", "r²SCAN can choose the wrong magnetic order, or give one to a crystal that really has none."], "caution": "Some of these results are doubtful; see the notes after them.", "values": {"formation_energy_eV_per_atom": -2.437, "energy_above_hull_meV_per_atom": 73, "cohesive_energy_eV_per_atom": 5.93, "band_gap_eV": 0.26, "gap_is_direct": true, "least_direct_gap_eV": 0.26, "density_g_per_cm3": 7.61, "volume_Å3_per_atom": 17.49, "magnetic_order": "ferromagnetic", "kind_of_order_is_decided_in_this_method": true, "net_moment_μB_per_formula_unit": 2.0, "formation_energy_with_spin_orbit_eV_per_atom": -2.426, "band_gap_with_spin_orbit_eV": 0.14, "dimensions_of_bonding": 3, "is_polar": false, "nearest_neighbours_Å": {"W–O": 1.89, "Np–O": 1.96, "Tl–O": 2.74}, "neighbours": {"Tl": "5 O (2 at 2.74, 1 at 3.10 and 2 at 3.16 Å, the nearest two 98° apart) [1 more O at 3.26 Å]", "Np1": "6 O (4 at 2.08 and 2 at 2.26 Å) [NpO₆ octahedron, angles 84 to 96°]", "Np2": "6 O (2 at 1.96 and 4 at 2.25 Å, the nearest two 180° apart) [NpO₆ octahedron, uneven bonds, angles 87 to 93°]", "W": "6 O (2 at 1.89, 2 at 1.91 and 2 at 1.93 Å) [WO₆ octahedron]", "O1": "2 Np at 1.96 and 2.26 Å (136° apart) and 1 Tl at 3.10 Å", "O2": "2 W at 1.91 Å (151° apart)", "O3": "1 W at 1.89 Å, 1 Np at 2.25 Å and 1 Tl at 2.74 Å", "O4": "1 W at 1.93 Å, 1 Np at 2.08 Å and 1 Tl at 3.16 Å"}, "shortest_distances_of_other_pairs_Å": {"W–W": 3.7, "Tl–W": 3.74, "Np–W": 3.8, "Np–Np": 3.92, "Tl–Np": 3.92}, "lowest_mixture_of_other_formulas": [{"formula": "Tl2W2O7", "space_group": "P2_1/c", "share_of_atoms": 0.611, "formation_energy_eV_per_atom": -1.999, "structure_is_by_analogy": true}, {"formula": "Np2O5", "space_group": "C2/c", "share_of_atoms": 0.389, "formation_energy_eV_per_atom": -3.315, "structure_is_from": "the Materials Project"}], "energy_above_that_mixture_meV_per_atom": 73}, "structure": {"cell": {"a": 13.286, "b": 7.405, "c": 7.831, "beta": 125.18}, "sites": [["Tl", "4i", 0.3446, 0, 0.4861], ["Np", "2a", 0, 0, 0], ["Np", "2c", 0, 0, 0.5], ["W", "4e", 0.25, 0.25, 0], ["O", "4i", 0.0732, 0, 0.3422], ["O", "4i", 0.2922, 0, 0.0246], ["O", "8j", 0.1271, 0.2207, 0.7116], ["O", "8j", 0.1346, 0.1871, 0.0658]], "relaxed_in": "r²SCAN", "before_relaxation": {"source": "a calculated one from the Alexandria database", "space_group": "Imma", "cell": {"a": 7.481, "b": 7.787, "c": 10.944}, "sites": [["Tl", "4e", 0, 0.25, 0.6642], ["Np", "4a", 0, 0, 0], ["W", "4c", 0.25, 0.25, 0.25], ["O", "4e", 0, 0.25, 0.2998], ["O", "4e", 0, 0.25, 0.9221], ["O", "16j", 0.1985, 0.0717, 0.1304]]}}, "notes_on_the_results": {"notes": ["The crystal's relaxation moved far from the starting structure.", "The crystal's relaxation began in space group Imma with 18 atoms in the primitive cell, and didn't keep that symmetry.", "Through its 5 O, Tl shares a face with 1 Np, edges with 2 W, and corners with 3 Np. Through its 6 O, Np1 shares faces with 2 Tl, and corners with 2 Np (Np–O–Np 136°) and 4 W. Through its 6 O, Np2 shares corners with 6 Tl, 2 Np (Np–O–Np 136°) and 4 W. Through its 6 O, W shares edges with 2 Tl, and corners with 4 Np and 2 W (W–O–W 151°).", "The band gap is direct, at the zone-boundary point k = (1, 0, −0.5). Both edges of the gap belong to the majority spin. The valence bands are as high at Γ, to within 0.01 eV. r²SCAN puts the filled 5f levels of neptunium too high and the empty ones too low, so the real gap may be much wider than r²SCAN's, as it was by 1.5 to 2 eV in our tests of three dioxides. Here k is in the reciprocal axes of the conventional cell."]}, "run_times": {"relaxation_and_ground_state": ["The learned potential PET-OMat, first guess at the structure, which DFT may not use (18 atoms): 12 s on 4 vCPUs (AMD EPYC).", "r²SCAN single point, 5 runs (18 atoms): from 16 s (48 k-points, light settings) to 59 s (4×4×4 k-mesh, spin-polarised, light settings) on 4 vCPUs (Intel Xeon), summing to 3.8 min.", "r²SCAN single point, 17 runs (spin-polarised): from 26 s (18 atoms, 48 k-points, light settings) to 6.3 min (36 atoms, 24 k-points, light settings) on 16 vCPUs, summing to 31 min.", "r²SCAN relaxation, 6 runs (18 atoms, spin-polarised): from 46 s (5×5×5 k-mesh, 2 steps) to 9.0 min (72 k-points, 10 steps) on 16 vCPUs (Intel Xeon), summing to 20 min.", "r²SCAN relaxation, unconverged (18 atoms, 72 k-points, spin-polarised, 30 steps): 15 min on 16 vCPUs (Intel Xeon).", "r²SCAN single point with band energies, 3 runs (18 atoms, spin-polarised): from 44 s (48 k-points, bands at 13 k-points) to 74 s (5×5×5 k-mesh, bands at 115 k-points) on 16 vCPUs (Intel Xeon), summing to 3.1 min.", "r²SCAN+SOC single point with band energies, 2 runs (18 atoms, 48 k-points): 3.0 min (bands at 13 k-points) and 10 min (with a search for the band edges over many further k-points) on 16 vCPUs (Intel Xeon).", "Together these used 22 vCPU-hours."]}}